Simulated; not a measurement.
{"defect": "a vacancy of O", "place": "2.2 Å from the electrode's outer plane at interface 2", "stack": "monoclinic HfO₂(010) between TiN(001) electrodes", "series": ["A vacancy of O (3-fold in the interior), in a stack of monoclinic HfO₂(010) between TiN(001) electrodes, by its depth", "A vacancy of O at the interface, for monoclinic HfO₂ between electrodes, by the electrode", "A vacancy of O (4-fold in the interior), in a stack of monoclinic HfO₂(010) between TiN(001) electrodes, by its depth"], "model": "The clean cell has 288 atoms and an area of 107 Å², with sides of 10.6 and 10.7 Å. It repeats the electrode and the oxide with no vacuum, so it's a shorted capacitor with two interfaces, whose outer planes of metal are 21.5 Å apart. The electrode is 5 atomic planes of rock-salt TiN(001). It's strained by +2.5% and −3.0% in the plane, to fit the oxide, which has r²SCAN's lattice. The oxide has its exact formula, with no further oxygen for the electrode. From interface 1 to 2, its planes of 8 cations have 12, 12, 16, 16, 16, 16, 13 and 11 O atoms before, between and after them. The electrode has drawn O outwards, so that the oxide's outer layers are rebuilt and have O vacancies of their own. The learned potential PET-MAD annealed its faces from 2200 K, with springs that kept the electrode whole and the layers from mixing. r²SCAN took the lowest of 3 such stacks, tried 14 local disturbances on it (none of the last round lowered it by over 0.06 eV), and relaxed its atoms and period. It is one model, and a real interface has many structures. ", "method": "Plane-wave PAW DFT, with waves that fade out about a cutoff of 510 eV and end at 561, a shifted 2×2×1 k-mesh and 0.2 eV of Gaussian smearing, extrapolated to none. The meta-GGA r²SCAN relaxed all the atoms. The screened hybrid HSE06, the meta-GGA LAK and the GGA PBEsol are single points on its structures. Each functional's last run had a search for lower electronic states, and a free spin unless a note says otherwise. A hybrid gives the oxide the widest gap of these, and is the least suited to the metal. The learned potential PET-MAD relaxed 8 starts at this site. r²SCAN relaxed 2 of the resulting forms. Before r²SCAN's lowest form was chosen, another learned potential relaxed 64 distortions of the best so far, which gave no new form to try. The lattice is the clean stack's. Every formation energy includes r²SCAN's step to a 4×4×1 mesh, which is −0.01 eV. The oxide's band edges are its bulk's in the same functional, lined up by the potential at its inner atoms. The cell is neutral, so any charge on the defect comes from the electrodes, whose Fermi level sets it. Every value is for this cell's 9.4 × 10¹³ defects per cm², with no correction to a lone defect. Inside the oxide that density favours smaller charges, lowers a positive defect's levels and raises a negative one's. No value has vibrations or temperature.", "known_errors": "Against 10 measured barriers for electrons, in stacks with stoichiometric interfaces, HSE06 was 1.34 eV off on average (42% of their size), mostly too low. That failed our check, as it did no better between like cases than predicting no change. Against 8 measured barriers for electrons, in stacks with oxidised interfaces, HSE06 was 0.80 eV off on average (25% of their size), mostly too low. That failed our check, as it did no better between like cases than predicting no change. A defect's shift of the barrier had the measured sign in 9 of 9 cases in HSE06, as a median over sites, though 7 of those medians were under 0.1 eV. No formation energy or size of a shift was checked. Where this model's barriers differ from a real gate's, a defect inside the oxide can take another charge there, and its energy differs by about its charge times that. In r²SCAN, doubling the cell's area (at one k-point) lowered the formation energies of charged defects inside the oxide by 0.07 to 0.21 eV in HfO₂ (four cases, averaging 3.5% of their mean size) and by 0.4 to 0.5 eV in SiO₂ (three, 23%). It moved two in amorphous Al₂O₃ by −0.1 and +0.7 eV, the second of which had rebuilt the small cell's glass, and two at an interface by up to 0.06 eV. A harder search, from other random starts, agreed within 0.02 eV in 22 of 23 sampled cases, and lowered one O vacancy in a glass by 1.4 eV (23%). Both used only PET-MAD. Further starts from another learned potential lowered 5 of 50 cases by over 0.1 eV, by a median of 0.4 eV (19%) and up to 4.8, and the method says whether this case had those. No search annealed, so a lower form can still be missed, above all in a glass.", "notes": ["The clean oxide has filled states of its own in its gap, 0.6 eV under the Fermi level in r²SCAN."], "conventions": "A formation energy exchanges atoms with O₂ molecules. Edges and peaks count from the Fermi level, and the near atoms' places from the defect, with z rising through the oxide from interface 1 to 2. The barrier runs from the Fermi level to the oxide's conduction edge. The bands' shift fades towards a far electrode because the two are shorted. The barrier's shift follows that of the bands back to the nearer interface, and a positive one raises the electrode's effective work function. A peak is one in the density of Kohn–Sham states on the oxide's atoms near the defect, between −5 and +2.8 eV, and isn't a charge transition level. An orbital of both spins that lay wholly on those atoms would count as two states. The energy of moving this site's O atom elsewhere is the vacancy's formation energy plus that of the O in its new place, in a separate cell with r²SCAN's structure, so the two don't interact. A negative scavenging energy means that the electrode's interior would take it. An O that is added at the interface often takes another's site and pushes that one along it or into the oxide, so its energy depends on this model's structure.", "the_site_in_the_clean_stack_in_r²SCAN": [{"atom": "O269", "bonds_angstrom": ["Ti 2.25", "Hf 2.27", "Hf 2.28", "Hf 2.29", "Hf 2.50"], "bader_charge": -1.42}], "formation_energy_eV": {"HSE06": 5.76, "LAK": 6.05, "r²SCAN": 6.11, "PBEsol": 5.73}, "scavenging_energies_eV": {"on an inner site of the electrode's N, which is pushed towards the interface or into it": {"HSE06": 6.13, "LAK": 6.32, "r²SCAN": 6.2, "PBEsol": 5.68}, "in a vacancy of N that the electrode already has": {"HSE06": 1.75, "LAK": 1.61, "r²SCAN": 1.54, "PBEsol": 1.48}}, "shift_of_that_barrier_eV": {"HSE06": 0.05, "LAK": 0.05, "r²SCAN": 0.05, "PBEsol": 0.05}, "agreement_of_the_functionals": {"formation_energy": "the same sign in all, with a spread of 0.38 eV, or 6% of its mean size", "shift_of_the_barrier": "the same sign in all, with a spread of 0.00 eV"}, "relaxed_structure": {"r²SCAN": {"bonds_angstrom": {"Ti16": {"N32": 2.05, "N11": 2.07, "N4": 2.1, "N5": 2.11, "N12": 2.12}, "Hf279": {"O283": 2.05, "O286": 2.07, "O271": 2.1, "O263": 2.24, "O285": 2.28, "O268": 2.37, "N12": 2.63}, "Hf273": {"O263": 2.14, "O285": 2.15, "O281": 2.16, "O270": 2.19, "O258": 2.2, "O267": 2.63}, "Hf277": {"O287": 2.07, "O282": 2.09, "O281": 2.13, "O265": 2.18, "O257": 2.22, "N4": 2.6}, "Hf274": {"O282": 2.0, "O264": 2.07, "O272": 2.08, "O268": 2.12, "O257": 2.29, "O286": 2.32}}, "distances_across_the_vacancy_angstrom": {"Hf273–Hf277": {"now": 3.14, "clean": 3.09}, "Hf277–Hf274": {"now": 3.2, "clean": 3.16}, "Hf279–Hf273": {"now": 3.25, "clean": 3.2}, "Hf279–Hf274": {"now": 3.32, "clean": 3.29}, "Ti16–Hf277": {"now": 3.57, "clean": 3.54}, "Ti16–Hf279": {"now": 3.57, "clean": 3.54}}, "largest_move_of_a_host_atom_angstrom": {"within 5 Å": 0.07, "beyond": 0.03}, "near_atoms_angstrom": {"Ti16": [0.0, 0.0, 2.27], "Hf279": [-0.21, -2.24, -0.49], "Hf273": [-2.14, 0.36, -0.82], "Hf277": [0.36, 2.24, -0.48], "Hf274": [2.41, -0.21, -0.67], "O282": [2.22, 1.58, 0.2], "O263": [-1.33, -1.16, -2.1], "O268": [1.26, -1.3, -2.09], "O285": [-2.29, -1.55, 0.16], "O281": [-1.71, 2.3, 0.02], "O286": [1.75, -2.28, 0.15], "O257": [1.5, 1.3, -2.14], "N4": [0.28, 2.08, 2.12], "N12": [-0.32, -2.08, 2.13], "N11": [2.03, -0.41, 2.2], "N5": [-2.07, 0.41, 2.22], "Hf253": [0.05, 0.09, -3.07], "O283": [-4.03, 0.33], "O270": [-4.05, 0.88, 0.11], "O287": [0.76, 4.13, 0.26], "O271": [-0.17, -3.72, -1.97], "O264": [4.11, -1.04, 0.15], "O265": [0.43, 3.66, -2.14], "O258": [-3.39, 1.49, -2.21], "N32": [-0.03, -0.01, 4.32], "O272": [3.74, -0.27, -2.27], "O267": [-3.98, -1.09, -2.01]}}}, "electrons": {"HSE06": {"oxide_edges_nearest_the_defect_in_the_clean_stack_eV": {"valence": -4.63}, "those_edges_as_the_layer_of_defects_shifts_them_eV": {"valence": -4.6, "conduction": 1.08}, "peaks_that_it_adds_in_that_gap": [{"eV": -1.98, "state": "filled", "states_on_the_near_atoms": 1.4, "mostly_on": ["Hf273", "Hf277", "Hf279"]}], "bader_electrons_gained_by_the_electrode": 0.2, "bader_charges": {"Ti16": 1.82, "Hf279": 2.42, "Hf273": 1.67, "Hf277": 2.3, "Hf274": 2.59}, "their_changes_from_the_clean_stack": {"Ti16": -0.14, "Hf279": -0.33, "Hf273": -0.43, "Hf277": -0.22, "Hf274": -0.14}, "spin_on_the_near_atoms_muB": 0.0, "shift_of_the_oxide's_bands_eV_by_distance_from_that_interface": {"5 Å": 0.03, "8 Å": 0.03, "11 Å": 0.03, "14 Å": 0.02, "17 Å": 0.01}}, "LAK": {"oxide_edges_nearest_the_defect_in_the_clean_stack_eV": {"valence": -3.91}, "those_edges_as_the_layer_of_defects_shifts_them_eV": {"valence": -3.88, "conduction": 0.92}, "peaks_that_it_adds_in_that_gap": [{"eV": -1.77, "state": "filled", "states_on_the_near_atoms": 1.4, "mostly_on": ["Hf273", "Hf277", "Hf279"]}], "bader_electrons_gained_by_the_electrode": 0.16, "bader_charges": {"Ti16": 1.85, "Hf279": 2.42, "Hf273": 1.59, "Hf277": 2.33, "Hf274": 2.6}, "their_changes_from_the_clean_stack": {"Ti16": -0.12, "Hf279": -0.33, "Hf273": -0.51, "Hf277": -0.22, "Hf274": -0.12}, "spin_on_the_near_atoms_muB": 0.0, "shift_of_the_oxide's_bands_eV_by_distance_from_that_interface": {"5 Å": 0.03, "8 Å": 0.03, "11 Å": 0.03, "14 Å": 0.02, "17 Å": 0.01}}, "r²SCAN": {"oxide_edges_nearest_the_defect_in_the_clean_stack_eV": {"valence": -3.79}, "those_edges_as_the_layer_of_defects_shifts_them_eV": {"valence": -3.75, "conduction": 0.83}, "peaks_that_it_adds_in_that_gap": [{"eV": -1.57, "state": "filled", "states_on_the_near_atoms": 1.4, "mostly_on": ["Hf273", "Hf277", "Hf279"]}], "bader_electrons_gained_by_the_electrode": 0.18, "bader_charges": {"Ti16": 1.77, "Hf279": 2.38, "Hf273": 1.67, "Hf277": 2.24, "Hf274": 2.54}, "their_changes_from_the_clean_stack": {"Ti16": -0.13, "Hf279": -0.32, "Hf273": -0.42, "Hf277": -0.24, "Hf274": -0.14}, "spin_on_the_near_atoms_muB": 0.0, "shift_of_the_oxide's_bands_eV_by_distance_from_that_interface": {"5 Å": 0.04, "8 Å": 0.03, "11 Å": 0.03, "14 Å": 0.02, "17 Å": 0.01}}, "PBEsol": {"oxide_edges_nearest_the_defect_in_the_clean_stack_eV": {"valence": -3.37}, "those_edges_as_the_layer_of_defects_shifts_them_eV": {"valence": -3.33, "conduction": 0.64}, "peaks_that_it_adds_in_that_gap": [{"eV": -1.34, "state": "filled", "states_on_the_near_atoms": 1.4, "mostly_on": ["Hf273", "Hf277", "Hf279"]}], "bader_electrons_gained_by_the_electrode": 0.2, "bader_charges": {"Ti16": 1.66, "Hf279": 2.3, "Hf273": 1.68, "Hf277": 2.13, "Hf274": 2.42}, "their_changes_from_the_clean_stack": {"Ti16": -0.14, "Hf279": -0.29, "Hf273": -0.36, "Hf277": -0.24, "Hf274": -0.15}, "spin_on_the_near_atoms_muB": 0.0, "shift_of_the_oxide's_bands_eV_by_distance_from_that_interface": {"5 Å": 0.03, "8 Å": 0.03, "11 Å": 0.03, "14 Å": 0.02, "17 Å": 0.01}}}, "run_times": ["search of the defect's forms with the learned potential PET-MAD, 5 runs (287 to 289 atoms): 107 to 526 s each on 16 vCPUs (AMD EPYC, Intel Xeon).", "relaxation with r²SCAN, 17 runs (287 to 289 atoms): 193 to 706 s each on 16 vCPUs (AMD EPYC).", "single point with r²SCAN, 12 runs (287 to 289 atoms): 289 to 1,365 s each on 32 vCPUs (AMD EPYC).", "relaxations with a learned potential, and not DFT, 5 runs (287 to 289 atoms): 9 to 16 s each on one shared H100.", "single point with HSE06, 6 runs (287 to 289 atoms): 215 to 314 s each on one H200.", "single point with LAK, 6 runs (287 to 289 atoms): 785 to 1,421 s each on 32 vCPUs (AMD EPYC, Intel Xeon).", "single point with PBEsol, 6 runs (287 to 289 atoms): 450 to 1,137 s each on 32 vCPUs (AMD EPYC).", "survey of an interstitial's places with the learned potential PET-MAD, 2 runs (289 atoms): 107 to 185 s each on 16 vCPUs (AMD EPYC)."]}